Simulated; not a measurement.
{"series": "Y adatoms on faces of Au", "what_changes": "the face", "about": "These values are gathered from the members' own records, and the series may have further members that aren't given here. A pair of members is compared in the methods that have both. The methods disagree on it if two put it in opposite orders, each by more than any stated margin, and it's otherwise too close to tell if one is within that margin. Signs are counted likewise. A percentage is null where the mean size is within the margin. Agreement between methods doesn't show that they're right.", "quantities": [{"quantity": "barrier for hopping, in the easiest direction, in eV", "methods_and_checks": ["Plane-wave PAW in the DFT code. Sites and paths were searched on a learned potential that was corrected to each member's first method, and were converged in every semilocal one, while any hybrid's values are single points. A barrier for hopping is the highest saddle on the lowest route that was found from the adatom's lowest site to a copy of it, less that site's energy. On flat faces, mostly of metals, r²SCAN+rVV10's barriers have a median error of 26% against 87 measurements, which misses our mark of 20%."], "members": [{"member": "Au(100)", "note": "Its own record lists a doubt, and the adatom is only metastable on the surface. A rearranged structure has an adsorption energy of -6.80 eV in r²SCAN+rVV10.", "r²SCAN+rVV10": 0.763, "PBEsol": 0.798, "RPBE": 0.693}, {"member": "Au(111)", "r²SCAN+rVV10": 0.072, "PBEsol": 0.071, "RPBE": 0.058}], "agreement": {"margin": 0.02, "all methods": {"on_each_member's_sign": {"agree": 2, "disagree": 0}, "on_each_pair's_order": {"agree": 1, "disagree": 0}}, "PBEsol against r²SCAN+rVV10": {"on_each_member's_sign": {"agree": 2, "disagree": 0}, "on_each_pair's_order": {"agree": 1, "disagree": 0}, "mean_difference": 0.017, "mean_absolute_difference_as_percent_of_the_mean_size": 4.3, "mean_absolute_difference_in_changes_between_members_as_percent_of_their_mean_size": 5.2}, "RPBE against r²SCAN+rVV10": {"on_each_member's_sign": {"agree": 2, "disagree": 0}, "on_each_pair's_order": {"agree": 1, "disagree": 0}, "mean_difference": -0.042, "mean_absolute_difference_as_percent_of_the_mean_size": 10.1, "mean_absolute_difference_in_changes_between_members_as_percent_of_their_mean_size": 8.1}}}, {"quantity": "barrier for exchange with a surface atom, in eV", "methods_and_checks": ["Plane-wave PAW in the DFT code. Sites and paths were searched on a learned potential that was corrected to each member's first method, and were converged in every semilocal one, while any hybrid's values are single points. In an exchange the adatom takes a surface atom's place, and that atom becomes the adatom. On flat faces, mostly of metals, r²SCAN+rVV10's barriers have a median error of 26% against 87 measurements, which misses our mark of 20%."], "members": [{"member": "Au(100)", "note": "Its own record lists a doubt, and the adatom is only metastable on the surface. A rearranged structure has an adsorption energy of -6.80 eV in r²SCAN+rVV10.", "r²SCAN+rVV10": 0.088, "PBEsol": 0.164, "RPBE": 0.024}, {"member": "Au(111)", "r²SCAN+rVV10": 0.346, "PBEsol": 0.495, "RPBE": 0.113}], "agreement": {"margin": 0.02, "all methods": {"on_each_member's_sign": {"agree": 2, "disagree": 0}, "on_each_pair's_order": {"agree": 1, "disagree": 0}}, "PBEsol against r²SCAN+rVV10": {"on_each_member's_sign": {"agree": 2, "disagree": 0}, "on_each_pair's_order": {"agree": 1, "disagree": 0}, "mean_difference": 0.113, "mean_absolute_difference_as_percent_of_the_mean_size": 51.8, "mean_absolute_difference_in_changes_between_members_as_percent_of_their_mean_size": 28.3}, "RPBE against r²SCAN+rVV10": {"on_each_member's_sign": {"agree": 2, "disagree": 0}, "on_each_pair's_order": {"agree": 1, "disagree": 0}, "mean_difference": -0.148, "mean_absolute_difference_as_percent_of_the_mean_size": 68.4, "mean_absolute_difference_in_changes_between_members_as_percent_of_their_mean_size": 65.5}}}, {"quantity": "adsorption energy, in eV", "methods_and_checks": ["Plane-wave PAW in the DFT code. Sites and paths were searched on a learned potential that was corrected to each member's first method, and were converged in every semilocal one, while any hybrid's values are single points. An adsorption energy is from the clean slab and the free atom, and is negative where the atom binds. Against 26 measured adsorption energies of metal atoms, nearly all on metals, r²SCAN+rVV10's median error is 26% (0.53 eV; always guessing the measured median gives 15%), and it binds too strongly in 21. That misses our mark of 10%."], "members": [{"member": "Au(100)", "note": "Its own record lists a doubt, and the adatom is only metastable on the surface. A rearranged structure has an adsorption energy of -6.80 eV in r²SCAN+rVV10.", "r²SCAN+rVV10": -5.587, "PBEsol": -5.845, "RPBE": -4.732}, {"member": "Au(111)", "r²SCAN+rVV10": -4.941, "PBEsol": -5.219, "RPBE": -4.134}], "agreement": {"margin": 0.02, "all methods": {"on_each_member's_sign": {"agree": 2, "disagree": 0}, "on_each_pair's_order": {"agree": 1, "disagree": 0}}, "PBEsol against r²SCAN+rVV10": {"on_each_member's_sign": {"agree": 2, "disagree": 0}, "on_each_pair's_order": {"agree": 1, "disagree": 0}, "mean_difference": -0.268, "mean_absolute_difference_as_percent_of_the_mean_size": 5.1, "mean_absolute_difference_in_changes_between_members_as_percent_of_their_mean_size": 3.1}, "RPBE against r²SCAN+rVV10": {"on_each_member's_sign": {"agree": 2, "disagree": 0}, "on_each_pair's_order": {"agree": 1, "disagree": 0}, "mean_difference": 0.831, "mean_absolute_difference_as_percent_of_the_mean_size": 15.8, "mean_absolute_difference_in_changes_between_members_as_percent_of_their_mean_size": 7.4}}}]}